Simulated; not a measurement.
{"formula": "CrFe3Rh6", "space_group": "P2_1/m", "property": "plasma frequency and Fermi velocity", "method": {"name": "r²SCAN", "program": "The DFT code and BoltzTraP2 26.3.1", "known_error": "In our tests on 28 metals, its plasma frequencies missed the measured ones by 13% in the median and were mostly too high, most of all in the magnets Fe and FeSn, at 1.7 and 2.6 times the measured."}, "notes": ["BoltzTraP2 interpolated the bands from 4372 irreducible k-points. The sums over the Fermi surface are at 300 K, without spin–orbit coupling. The plasma frequency is Drude's, unscreened. All electrons are taken to have one mean free path λ, which isn't calculated. Correlations that make electrons heavier are left out.", "These are the figures of the magnetic order that is given, and can change much with that order.", "The remaining notes are on the crystal's structure and ground state.", "r²SCAN puts the magnetic metals Cr, Fe and Co too low in energy beside many of their compounds, so one that has been made can seem unstable, most of all where that element is among its competing phases.", "r²SCAN can give a metal moments that are too large, or that the real one lacks, and can choose the wrong order."], "values": {"plasma_frequency_eV": 2.58, "rms_fermi_velocity_1e5_m_per_s": 2.14, "resistivity_times_mean_free_path_1e-16_ohm_m2": 18.1, "lowest_plasma_frequency_eV": 2.17, "highest_plasma_frequency_eV": 2.82, "resistivity_times_mean_free_path_along_best_axis_1e-16_ohm_m2": 15.6, "resistivity_times_mean_free_path_along_worst_axis_1e-16_ohm_m2": 24.6, "spin_polarisation_of_current_percent": 2}, "structure": {"cell": {"a": 7.128, "b": 4.332, "c": 9.352, "beta": 111.25}, "sites": [["Cr", "2e", 0.1135, 0.25, 0.0743], ["Fe", "2e", 0.3203, 0.25, 0.872], ["Fe", "2e", 0.6988, 0.25, 0.4734], ["Fe", "2e", 0.9104, 0.25, 0.2799], ["Rh", "2e", 0.1134, 0.25, 0.5746], ["Rh", "2e", 0.296, 0.25, 0.3668], ["Rh", "2e", 0.5063, 0.25, 0.1704], ["Rh", "2e", 0.5101, 0.25, 0.6702], ["Rh", "2e", 0.7207, 0.25, 0.9816], ["Rh", "2e", 0.9242, 0.25, 0.7801]], "relaxed_in": "r²SCAN", "starting_structure": "a calculated one from the Alexandria database"}, "ground_state": {"method": "r²SCAN", "program": "dft", "energy_above_hull_meV_per_atom": 93, "magnetic_order": "ferrimagnetic"}, "notes_on_the_results": {"notes": ["The plasma frequency is 2.82 eV along b, 2.71 at 8° from c and 2.17 at 8° from the normal to the bc plane, with a root mean square of 2.58.", "The resistivity times λ is 15.6 × 10⁻¹⁶ Ω m² along b, 16.3 at 4° from c and 24.6 at 4° from the normal to the bc plane, with a harmonic mean of 18.1.", "The mean plasma frequency is 1.84 eV for the majority spin and 1.81 eV for the minority spin, which add in squares. In these sums the two spins have 0.35 and 0.40 states per eV and atom, with root-mean-square velocities of 2.23 and 2.05 × 10⁵ m/s. With one relaxation time, the current's spin polarisation is 2%, in favour of the majority spin."]}, "run_times": {"this_property": ["r²SCAN single point with band energies, 40 runs (20 atoms, 336 k-points, spin-polarised): from 51 s to 4.3 min (both of those: bands at 223 k-points) on 16 vCPUs, summing to 1.7 h.", "BoltzTraP2, band interpolation and Boltzmann transport, 4 runs (20 atoms, 27 bands): from 10 s (80 irreducible k-points) to 23 s (1,562 irreducible k-points) on 4 vCPUs (AMD EPYC), summing to 59 s.", "BoltzTraP2, band interpolation and Boltzmann transport (20 atoms, 27 bands, 4,372 irreducible k-points): 96 s on 32 vCPUs (AMD EPYC).", "Together these used 28 vCPU-hours."]}}